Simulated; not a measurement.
{"formula": "Hf4AlSi4", "space_group": "C2/m", "property": "surface energy and work function", "of": {"face": "(1 1 -2)", "terminations": ["Al, with Si at 0.39 Å beneath it as cut", "Si, with Hf at 0.57 Å beneath it as cut"]}, "method": {"name": "r²SCAN on a slab", "program": "dft", "known_error": "In our r²SCAN tests, work functions were 0.2 eV too low on average and up to 0.7 (37 faces of 16 crystals), and five elements' mean surface energies within 21% of measurement; compounds' are untested."}, "notes": ["The surface stress is rough: in our test on one face of a metal, it went from 0.8 to 1.9 N/m with the mesh and the thickness.", "The cut breaks 19.0 Hf–Si (2.71 to 2.89 Å), 9.5 Hf–Hf (3.34 to 3.41 Å), 7.6 Hf–Al (2.96 to 3.23 Å), 3.8 Al–Si (2.49 Å) and 3.8 Si–Si (2.39 Å) bonds per nm², for the two new faces together.", "The slab's two sides differ, so its energy and stress are their means, and any pair of numbers is in the order of the terminations.", "The slab is bare and stoichiometric. A learned potential (PET-OMat) chose its cut and starting positions, from which r²SCAN relaxed it, with its middle held. A reconstruction may have been missed, and no other thickness was tried.", "The values leave out spin–orbit coupling."], "values": {"mean_surface_energy_J_per_m2": 1.55, "work_function_eV": [4.25, 4.38], "mean_tensile_surface_stress_averaged_over_directions_N_per_m": 2.0, "outer_atoms_move_out_from_slab_middle_A": [{"Al": -0.07}, {"Si": 0.02}]}, "structure": {"cell": {"a": 9.677, "b": 3.775, "c": 8.878, "beta": 111.68}, "sites": [["Hf", "4i", 0.1067, 0, 0.387], ["Hf", "4i", 0.2524, 0, 0.8422], ["Al", "2a", 0, 0, 0], ["Si", "4i", 0.3819, 0, 0.3891], ["Si", "4i", 0.4566, 0, 0.1606]], "relaxed_in": "r²SCAN", "starting_structure": "a guess, made by putting other elements into another crystal's structure, and relaxing or resizing it with learned potentials", "slab": {"atoms": 36, "thickness_A": 11.5, "surface_cell": {"a": 5.19, "b": 10.13, "gamma": 86.6}}}, "ground_state": {"method": "r²SCAN", "program": "dft", "energy_above_hull_meV_per_atom": 5, "magnetic_order": "none"}, "notes_on_the_results": {"notes": ["Another cut of this face gives 1.54 J/m²."]}, "run_times": {"this_property": ["The learned potential PET-OMat, first guess at the structure, which DFT may not use (9 atoms): 9 s on 4 vCPUs (AMD EPYC).", "The learned potential PET-OMat, screening and relaxations of candidate slabs, 3 runs (at most 112 atoms): from 30 s (1 face) to 4.3 min (15 faces) on 16 vCPUs (AMD EPYC), summing to 5.3 min.", "r²SCAN relaxation in a fixed cell, 5 runs (cell with vacuum): from 66 s (36 atoms, 35 k-points, 5 steps) to 97 s (72 atoms, 16 k-points, 4 steps) on 16 vCPUs, summing to 6.8 min.", "r²SCAN single point, 10 runs: from 45 s (9 atoms, 1,470 k-points) to 2.5 min (54 atoms, 42 k-points, cell with vacuum) on 16 vCPUs, summing to 15 min.", "Together these used 7.2 vCPU-hours.", "These runs were for 5 cuts of its faces together."]}}